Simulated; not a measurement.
{"formula": "MgMnPt4Ga2", "space_group": "C2/m", "property": "plasma frequency and Fermi velocity", "method": {"name": "r²SCAN", "program": "The DFT code and BoltzTraP2 26.3.1", "known_error": "In our tests on 28 metals, its plasma frequencies missed the measured ones by 13% in the median and were mostly too high, most of all in the magnets Fe and FeSn, at 1.7 and 2.6 times the measured."}, "notes": ["The sums over the Fermi surface are at 300 K, without spin–orbit coupling. The plasma frequency is Drude's, unscreened. All electrons are taken to have one mean free path λ, which isn't calculated. Correlations that make electrons heavier are left out.", "These are the figures of the magnetic order that is given, and can change much with that order.", "The remaining notes are on the crystal's structure and ground state.", "r²SCAN can give a metal moments that are too large, or that the real one lacks, and can choose the wrong order."], "caution": "Some of these results are doubtful; see the notes after them.", "values": {"plasma_frequency_eV": 6.29, "rms_fermi_velocity_1e5_m_per_s": 8.83, "resistivity_times_mean_free_path_1e-16_ohm_m2": 11.4, "lowest_plasma_frequency_eV": 4.27, "highest_plasma_frequency_eV": 7.42, "resistivity_times_mean_free_path_along_best_axis_1e-16_ohm_m2": 8.24, "resistivity_times_mean_free_path_along_worst_axis_1e-16_ohm_m2": 24.8, "spin_polarisation_of_current_percent": 9}, "structure": {"cell": {"a": 7.315, "b": 4.567, "c": 7.314, "beta": 102.64}, "sites": [["Mg", "2a", 0, 0, 0], ["Mn", "2d", 0, 0.5, 0.5], ["Pt", "4i", 0.1264, 0, 0.378], ["Pt", "4i", 0.3761, 0, 0.1281], ["Ga", "4i", 0.2524, 0, 0.751]], "relaxed_in": "r²SCAN", "starting_structure": "a calculated one from the Alexandria database"}, "ground_state": {"method": "r²SCAN", "program": "dft", "energy_above_hull_meV_per_atom": 58, "magnetic_order": "ferromagnetic"}, "notes_on_the_results": {"notes": ["The plasma frequency is 7.42 eV along b, 6.73 at 8° from [101] and 4.27 at 8° from [10−1], with a root mean square of 6.29.", "The resistivity times λ is 8.24 × 10⁻¹⁶ Ω m² along b, 9.81 at 6° from [101] and 24.8 at 6° from [10−1], with a harmonic mean of 11.4.", "The mean plasma frequency is 4.63 eV for the majority spin and 4.25 eV for the minority spin, which add in squares. In these sums the two spins have 0.13 and 0.16 states per eV and atom, with root-mean-square velocities of 9.63 and 8.11 × 10⁵ m/s. With one relaxation time, the current's spin polarisation is 9%, in favour of the majority spin.", "A check of the slopes at some points suggests that the interpolation makes the plasma frequency about 3% too low.", "The remaining notes are on the crystal's structure and ground state.", "The crystal's relaxation began in space group R-3m with 8 atoms in the primitive cell, and didn't keep that symmetry."]}, "run_times": {"this_property": ["r²SCAN single point with band energies, 29 runs (8 atoms, 768 k-points, spin-polarised): from 18 s (bands at 583 k-points) to 98 s (bands at 663 k-points) on 16 vCPUs, summing to 22 min.", "BoltzTraP2, band interpolation and Boltzmann transport, 3 runs (8 atoms, 10 bands): from 18 s (168 irreducible k-points) to 35 s (1,276 irreducible k-points) on 4 vCPUs (AMD EPYC), summing to 78 s.", "BoltzTraP2, band interpolation and Boltzmann transport, 2 runs (8 atoms, 10 bands): 42 s (3,496 irreducible k-points) and 4.0 min (9,944 irreducible k-points) on 32 vCPUs (Intel Xeon).", "Together these used 8.5 vCPU-hours."]}}